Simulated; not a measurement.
{"formula": "BaAg2GeS4", "space_group": "I-42m", "property": "phonon spectrum", "method": {"name": "harmonic phonons by finite displacements in r²SCAN", "program": "Our DFT code for the forces and phonopy 4.13 for the interpolation, with our own scripts for the force constants and sums", "known_error": "In our tests of r²SCAN, 11 of 136 crystals with a measured structure had an imaginary mode, and in 7 crystals whose lowest mode was at 20i to 73i cm⁻¹, VASP's lay within 9 cm⁻¹ of it."}, "notes": ["The force constants are from frozen waves at 4 distinct wavevectors, on a superlattice that is at least 12 Å across.", "The LO–TO splitting is from Born charges and ε∞ found by perturbation theory in our DFT code with r²SCAN.", "The optical frequencies at Γ are without the shift of the longitudinal modes.", "The zone's boundary is listed only where a wave doubles the cell.", "The dispersion's lines are in the reciprocal axes of the conventional cell, and run from Γ up to the wave that doubles the primitive cell. A point with * is interpolated, which is least sure for the lowest branches, and can make a real mode imaginary. At ζ = 0 the longitudinal modes have their shift for that direction.", "A negative frequency is an imaginary one.", "Wavevectors q are in the reciprocal axes of the conventional cell.", "The remaining notes are on the crystal's structure and ground state.", "r²SCAN puts Cu's and Ag's filled d levels too high, so such a compound's gap is typically 0.6 to 1.1 eV too narrow, and can close."], "caution": "Some of these results are doubtful; see the notes after them.", "structure": {"cell": {"a": 6.827, "c": 8.137}, "sites": [["Ag", "4d", 0, 0.5, 0.25], ["Ba", "2a", 0, 0, 0], ["Ge", "2b", 0, 0, 0.5], ["S", "8i", 0.189, 0.189, 0.3447]], "relaxed_in": "r²SCAN", "starting_structure": "a measured one from the Crystallography Open Database"}, "values": {"has_imaginary_modes": true, "most_imaginary_frequency_cm-1": -12, "most_imaginary_at": "Γ", "highest_frequency_cm-1": 409, "optical_frequencies_at_gamma_cm-1": [-12, 51, 51, 53, 82, 82, 109, 117, 117, 160, 160, 182, 212, 222, 225, 240, 240, 363, 376, 389, 389], "highest_longitudinal_frequency_at_gamma_cm-1": 409, "frequencies_at_zone_boundary_cm-1": {"q = (1/2, 1/2, 0)": [20, 36, 37, 50, 52, 54, 74, 80, 97, 102, 121, 129, 140, 154, 188, 212, 214, 237, 237, 246, 365, 387, 388, 390], "q = (0, 0, 1)": [24, 40, 45, 45, 71, 71, 78, 78, 78, 119, 129, 129, 151, 155, 155, 198, 212, 247, 247, 256, 364, 389, 389, 396], "q = (1/2, 0, 1/2)": [28, 29, 53, 54, 62, 66, 74, 77, 87, 95, 122, 128, 139, 157, 183, 208, 218, 231, 246, 249, 365, 383, 388, 397]}, "dispersion_cm-1": {"(ζ, 0, 0)": {"ζ = 0": [-12, 0, 0, 0, 51, 51, 53, 82, 82, 109, 117, 132, 160, 163, 182, 212, 222, 225, 240, 259, 363, 376, 389, 409], "ζ = 1/4*": [6, 21, 32, 46, 50, 58, 60, 77, 81, 110, 120, 122, 154, 159, 184, 211, 220, 229, 237, 259, 363, 378, 389, 404], "ζ = 1/2*": [19, 34, 43, 53, 67, 70, 73, 73, 82, 113, 117, 127, 141, 156, 188, 201, 210, 237, 239, 258, 365, 383, 391, 395], "ζ = 3/4*": [29, 30, 47, 57, 61, 74, 75, 76, 80, 117, 129, 130, 146, 153, 170, 194, 211, 244, 244, 257, 365, 387, 390, 394], "ζ = 1": [24, 40, 45, 45, 71, 71, 78, 78, 78, 119, 129, 129, 151, 155, 155, 198, 212, 247, 247, 256, 364, 389, 389, 396]}, "(ζ, ζ, 0)": {"ζ = 0": [-12, 0, 0, 0, 51, 51, 53, 82, 82, 109, 117, 132, 160, 163, 182, 212, 222, 225, 240, 259, 363, 376, 389, 409], "ζ = 1/8*": [-7, 16, 19, 38, 49, 51, 61, 79, 82, 110, 116, 130, 154, 161, 183, 212, 223, 226, 240, 256, 363, 377, 389, 407], "ζ = 1/4*": [13, 31, 34, 47, 51, 69, 69, 73, 82, 112, 112, 125, 145, 158, 185, 212, 219, 233, 241, 249, 364, 380, 388, 401], "ζ = 3/8*": [19, 37, 40, 50, 51, 54, 77, 80, 92, 106, 117, 127, 141, 155, 188, 212, 215, 236, 241, 244, 365, 384, 388, 395], "ζ = 1/2": [20, 36, 37, 50, 52, 54, 74, 80, 97, 102, 121, 129, 140, 154, 188, 212, 214, 237, 237, 246, 365, 387, 388, 390]}, "(0, 0, ζ)": {"ζ = 0": [-12, 0, 0, 0, 51, 51, 54, 82, 82, 117, 117, 125, 160, 160, 182, 222, 225, 237, 240, 240, 363, 389, 389, 397], "ζ = 1/4*": [-7, 17, 17, 28, 53, 53, 59, 80, 80, 119, 120, 120, 158, 158, 184, 204, 236, 237, 241, 241, 364, 390, 390, 396], "ζ = 1/2*": [14, 32, 32, 35, 60, 60, 77, 78, 78, 108, 126, 126, 154, 154, 181, 187, 230, 244, 244, 247, 365, 390, 390, 393], "ζ = 3/4*": [22, 38, 42, 42, 68, 68, 78, 78, 82, 112, 129, 129, 153, 153, 160, 192, 220, 246, 246, 254, 365, 389, 389, 395], "ζ = 1": [24, 40, 45, 45, 71, 71, 78, 78, 78, 119, 129, 129, 151, 155, 155, 198, 212, 247, 247, 256, 364, 389, 389, 396]}}, "density_of_states": {"bin_width_cm-1": 25, "percent_of_modes": [3, 10, 16, 8, 7, 9, 4, 5, 7, 10, 2, 0, 0, 0, 4, 12, 1], "percent_imaginary": 0.1}, "mean_frequency_cm-1": null, "zero_point_energy_meV_per_atom": null, "vibrational_entropy_J_per_K_mol_atoms": null, "isochoric_heat_capacity_J_per_K_mol_atoms": null}, "ground_state": {"method": "r²SCAN", "program": "our DFT code", "energy_above_hull_meV_per_atom": 0, "magnetic_order": "none"}, "notes_on_the_results": {"notes": ["There are imaginary modes at 1 of the 4 wavevectors that were calculated. The lowest calculated mode is 12i cm⁻¹ at Γ. It has 100% of its kinetic energy on Ag, and moves the atoms mostly along c. Ag moves furthest. So the crystal would probably distort at 0 K, unless zero-point motion prevents it. Heat can make such a structure stable, which harmonic phonons can't show.", "The sums over the modes don't count as values, since they need every mode to be real. With every imaginary mode, which is 0.1% of all, taken as a real one of the same size, the sums over the zone give a mean frequency of 168 cm⁻¹, a zero-point energy of 31.2 meV per atom, and at 298 K an entropy of 38.5 and a heat capacity of 23.1 J/(K·mol of atoms). The lowest gap in the spectrum runs from 259 to 363 cm⁻¹."]}, "run_times": {"this_property": ["Our DFT code, r²SCAN single point, 11 runs (8 atoms, 128 k-points): 12 to 38 s each on 4 vCPUs (AMD EPYC), summing to 5.0 min.", "Our DFT code, r²SCAN single point, 24 runs (16 atoms, 64 k-points): 13 to 20 s each on 16 vCPUs (AMD EPYC), summing to 6.4 min.", "Our DFT code, r²SCAN DFPT permittivity and Born charges with their ground state (8 atoms, 5×5×5 k-mesh, further k-points of its own for the field's response): 17 s on 16 vCPUs (AMD EPYC).", "phonopy, phonon spectrum and thermal properties from given force constants (8 atoms): 3 s on 4 vCPUs (AMD EPYC).", "phonopy, phonon density of states from given force constants (8 atoms): 2 s on 4 vCPUs (AMD EPYC).", "phonopy, phonon dispersion from given force constants (8 atoms): 2 s on 4 vCPUs (AMD EPYC).", "Together these used 2.1 vCPU-hours."]}}